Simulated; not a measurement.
{"material": "monolayer BiOBr on WSi₂(110)", "family": "contacts to monolayer semiconductors", "design": {"channel": "BiOBr", "contact": "WSi2", "face": null}, "system": "monolayer BiOBr on WSi₂(110)", "channel": "BiOBr", "contact": "WSi₂", "contact_structure": "C11b", "contact_face": "(110)", "method": "One unstrained sheet on a slab of the contact, relaxed in r²SCAN+rVV10 by our DFT code, with 0.1 eV of Gaussian smearing, from a structure that the learned potential PET-MAD had chosen and relaxed. The Fermi level and the electrostatic potential are from r²SCAN+rVV10 single points in our DFT code. The work of separation is from r²SCAN+rVV10 single points on the whole and its two parts, in our DFT code. The free sheet's HSE06 band edges, from our DFT code, with spin–orbit shifts from HSE06 runs with and without the coupling in our DFT code, are placed by the electrostatic potential at the sheet's innermost atoms. The values are the cells' weighted mean. The check against measurements used spin–orbit shifts from r²SCAN+rVV10 in VASP, and wasn't repeated with the shifts that are used here.", "check_against_measurements": {"summary": "Against published spectra of 18 monolayers on clean conductors (such as those of Bruix et al.), hole barriers were 0.20 eV off (root mean square, and 0.64 at worst), and the change from one channel to another 0.13 eV off, while three monolayer transistors' electron barriers (Xing et al. and Liu et al.) were 0.16 to 0.63 eV under the calculated ones. The change from one contact to another is much less sure: in those spectra it was 0.23 eV off, no better than predicting no change (0.20), and in devices, mostly of thicker flakes that were calculated as one sheet, it was 0.34 eV off against 0.42, a gain that rests on one laboratory's series, with only 5 of 14 large calculated changes measured at half their size or more. One more measured contact gave no result, as its relaxation didn't settle. A later comparison, with one spectrum each of MoSSe, WSSe, PtTe₂, phosphorene, arsenene and PbI₂ (such as that of Sakano et al.), was worse: their hole barriers were 0.38 eV off (0.73 for phosphorene), and a change of channel 0.41 eV, against 0.73 for predicting none. Beyond those, only the dichalcogenides of Mo and W, PtSe₂, InSe and GaSe were compared. The other properties, the metallic compounds and most of the other contacts weren't.", "properties": {"electron barrier": {"bar": "missed, with an error of 0.23 eV in a change of contact in spectra, against 0.20 for predicting no change, though it met the bar in devices and, over all the spectra, for a change of channel", "least_change_taken_as_resolved": "0.45 eV"}, "hole barrier": {"bar": "missed, with an error of 0.23 eV in a change of contact in spectra, against 0.20 for predicting no change, though it met the bar in devices and, over all the spectra, for a change of channel", "least_change_taken_as_resolved": "0.45 eV"}}, "failed": {"a barrier's change between two contacts, against spectra": "an error in a change of 0.23 eV, against a bar of 0.40 and 0.20 for predicting no change, though it beat that against devices"}}, "limits": "This is an ideal, clean and static contact to an undoped sheet, unlike a metal that is evaporated straight onto one. The free sheet's edges are moved rigidly, which leaves out the contact's screening of the gap and the mixing of their states. Barriers read from transistors can be far lower. Only pure Fe, Co and Ni have spin, and no charge density wave is looked for, though a contact's free top layer can relax into one. The sheet can shift one thin slab's work function by up to about 0.3 eV.", "caution": "Some of these results are doubtful; see the notes after them.", "definitions": "The electron barrier is the sheet's conduction edge less the Fermi level, and the hole barrier the Fermi level less its valence edge. The spacing is between the two facing planes of atoms. The work of separation parts the two without letting either relax.", "free_sheet": {"structure": "matlockite type", "lattice_A": [3.898, 3.898], "ionisation_energy_eV": 7.879, "electron_affinity_eV": 4.886}, "values": {"electron_barrier_eV": -0.638, "hole_barrier_eV": 3.631, "work_function_of_slab_underside_eV": 4.325, "vacuum_level_change_on_adding_sheet_eV": -0.024, "rigid_work_of_separation_J_per_m2": 0.511, "spacing_between_outer_planes_A": 2.969}, "cells": [{"contact_thickness": "4 planes", "contact_strains": [0.0319, 0.0001], "area_A2": 91.19, "weight": 0.5, "values": {"electron_barrier_eV": -0.614, "hole_barrier_eV": 3.608, "work_function_of_slab_underside_eV": 4.369, "vacuum_level_change_on_adding_sheet_eV": -0.05, "rigid_work_of_separation_J_per_m2": 0.484, "spacing_between_outer_planes_A": 3.001}, "largest_force_eV_per_A": 0.013, "structure_from_learned_potential": {"cell_A": [[-7.797, 0.0, 0.0], [-3.898, -11.695, 0.0], [0.0, 0.0, 29.449]], "symbols": ["Bi", "Br", "Bi", "O", "O", "Br", "Bi", "Br", "Bi", "O", "O", "Br", "Bi", "Br", "Bi", "O", "O", "Br", "Bi", "Br", "Bi", "O", "O", "Br", "Bi", "Br", "Bi", "O", "O", "Br", "Bi", "Br", "Bi", "O", "O", "Br", "W", "W", "W", "W", "W", "Si", "Si", "Si", "Si", "Si", "Si", "Si", "Si", "Si", "Si", "W", "W", "W", "W", "W", "Si", "Si", "Si", "Si", "Si", "Si", "Si", "Si", "Si", "Si", "W", "W", "W", "W", "W", "Si", "Si", "Si", "Si", "Si", "Si", "Si", "Si", "Si", "Si", "W", "W", "W", "W", "W", "Si", "Si", "Si", "Si", "Si", "Si", "Si", "Si", "Si", "Si"], "positions_A": [[-19.502, -19.28, 20.83], [-17.554, -17.34, 22.419], [-17.559, -17.366, 18.297], [-19.501, -17.352, 19.522], [-17.541, -19.293, 19.553], [-19.499, -19.49, 16.755], [-19.502, -15.392, 20.796], [-17.548, -13.474, 22.433], [-17.546, -13.422, 18.329], [-19.501, -13.445, 19.561], [-17.555, -15.402, 19.508], [-19.496, -15.799, 16.416], [-15.604, -19.287, 20.832], [-13.652, -17.34, 22.419], [-13.649, -17.366, 18.296], [-15.602, -17.344, 19.526], [-13.665, -19.293, 19.552], [-15.599, -19.042, 16.437], [-15.603, -15.411, 20.795], [-13.657, -13.473, 22.433], [-13.662, -13.422, 18.328], [-15.603, -13.449, 19.556], [-13.651, -15.401, 19.506], [-15.598, -15.006, 16.494], [-15.603, -11.503, 20.855], [-13.659, -9.539, 22.449], [-13.658, -9.56, 18.364], [-15.603, -9.55, 19.593], [-13.64, -11.5, 19.59], [-15.603, -11.444, 16.886], [-11.705, -11.504, 20.859], [-9.747, -9.54, 22.448], [-9.754, -9.559, 18.363], [-11.704, -9.552, 19.592], [-9.77, -11.501, 19.589], [-11.701, -11.576, 16.459], [-7.796, -4.647, 13.735], [-3.897, -2.376, 13.726], [0.001, 0.006, 13.74], [-7.795, -9.343, 13.696], [-3.897, -7.031, 13.739], [-2.617, -4.717, 13.766], [-6.517, -2.308, 13.78], [-2.634, -0.005, 13.776], [-10.412, -9.367, 13.792], [-6.526, -6.993, 13.775], [-5.176, -4.712, 13.767], [-1.277, -2.306, 13.781], [-5.157, -0.004, 13.78], [-5.178, -9.363, 13.792], [-9.064, -6.993, 13.778], [-7.797, -2.339, 11.507], [-3.898, 0.0, 11.507], [-3.898, -9.356, 11.507], [-7.797, -7.017, 11.507], [-3.898, -4.678, 11.507], [-2.61, -2.339, 11.546], [-6.509, 0.0, 11.546], [-6.509, -9.356, 11.546], [-2.61, -7.017, 11.546], [-6.509, -4.678, 11.546], [-5.187, -2.339, 11.546], [-1.288, 0.0, 11.546], [-9.085, -9.356, 11.546], [-5.187, -7.017, 11.546], [-9.085, -4.678, 11.546], [0.0, 0.0, 9.317], [-7.797, -9.356, 9.317], [-3.898, -7.017, 9.317], [-7.797, -4.678, 9.317], [-3.898, -2.339, 9.317], [-6.509, -11.695, 9.256], [-10.407, -9.356, 9.256], [-6.509, -7.017, 9.256], [-2.61, -4.678, 9.256], [-6.509, -2.339, 9.256], [-5.187, 0.0, 9.256], [-5.187, -9.356, 9.256], [-9.085, -7.017, 9.256], [-5.187, -4.678, 9.256], [-1.288, -2.339, 9.256], [-3.898, -9.356, 7.124], [-7.797, -7.017, 7.124], [-3.898, -4.678, 7.124], [-7.797, -2.339, 7.124], [-3.898, 0.0, 7.124], [-6.509, -9.356, 7.0], [-2.61, -7.017, 7.0], [-6.509, -4.678, 7.0], [-2.61, -2.339, 7.0], [-10.407, -11.695, 7.0], [-9.085, -9.356, 7.0], [-5.187, -7.017, 7.0], [-9.085, -4.678, 7.0], [-5.187, -2.339, 7.0], [-1.288, 0.0, 7.0]]}, "structure_after_dft": {"cell_A": [[-7.797, 0.0, 0.0], [-3.898, -11.695, 0.0], [0.0, 0.0, 29.449]], "symbols": ["Bi", "Br", "Bi", "O", "O", "Br", "Bi", "Br", "Bi", "O", "O", "Br", "Bi", "Br", "Bi", "O", "O", "Br", "Bi", "Br", "Bi", "O", "O", "Br", "Bi", "Br", "Bi", "O", "O", "Br", "Bi", "Br", "Bi", "O", "O", "Br", "W", "W", "W", "W", "W", "Si", "Si", "Si", "Si", "Si", "Si", "Si", "Si", "Si", "Si", "W", "W", "W", "W", "W", "Si", "Si", "Si", "Si", "Si", "Si", "Si", "Si", "Si", "Si", "W", "W", "W", "W", "W", "Si", "Si", "Si", "Si", "Si", "Si", "Si", "Si", "Si", "Si", "W", "W", "W", "W", "W", "Si", "Si", "Si", "Si", "Si", "Si", "Si", "Si", "Si", "Si"], "positions_A": [[-19.522, -19.278, 20.876], [-17.574, -17.335, 22.455], [-17.578, -17.344, 18.37], [-19.521, -17.34, 19.606], [-17.558, -19.282, 19.617], [-19.522, -19.385, 16.888], [-19.522, -15.382, 20.867], [-17.57, -13.449, 22.458], [-17.565, -13.43, 18.382], [-19.522, -13.446, 19.617], [-17.577, -15.389, 19.598], [-19.517, -15.65, 16.582], [-15.623, -19.283, 20.885], [-13.673, -17.335, 22.456], [-13.668, -17.346, 18.368], [-15.622, -17.329, 19.606], [-13.688, -19.282, 19.618], [-15.618, -19.124, 16.581], [-15.623, -15.401, 20.864], [-13.678, -13.444, 22.459], [-13.683, -13.43, 18.382], [-15.623, -13.437, 19.618], [-13.669, -15.389, 19.596], [-15.62, -15.153, 16.69], [-15.624, -11.494, 20.887], [-13.679, -9.532, 22.463], [-13.677, -9.544, 18.401], [-15.623, -9.542, 19.638], [-13.658, -11.492, 19.628], [-15.626, -11.451, 16.943], [-11.725, -11.495, 20.895], [-9.774, -9.539, 22.464], [-9.772, -9.544, 18.4], [-11.725, -9.539, 19.632], [-9.792, -11.493, 19.63], [-11.72, -11.546, 16.589], [-7.798, -4.651, 13.672], [-3.899, -2.371, 13.655], [-0.001, 0.005, 13.675], [-7.797, -9.351, 13.63], [-3.899, -7.03, 13.674], [-2.648, -4.704, 13.726], [-6.543, -2.315, 13.733], [-2.664, -0.002, 13.746], [-10.436, -9.363, 13.74], [-6.558, -7.009, 13.741], [-5.151, -4.708, 13.726], [-1.257, -2.317, 13.73], [-5.136, -0.005, 13.746], [-5.159, -9.365, 13.738], [-9.039, -7.012, 13.739], [-7.797, -2.339, 11.461], [-3.898, 0.0, 11.461], [-3.898, -9.356, 11.461], [-7.797, -7.017, 11.461], [-3.898, -4.678, 11.461], [-2.61, -2.339, 11.492], [-6.509, 0.0, 11.492], [-6.509, -9.356, 11.492], [-2.61, -7.017, 11.492], [-6.509, -4.678, 11.492], [-5.187, -2.339, 11.492], [-1.288, 0.0, 11.492], [-9.085, -9.356, 11.492], [-5.187, -7.017, 11.492], [-9.085, -4.678, 11.492], [0.0, 0.0, 9.236], [-7.797, -9.356, 9.236], [-3.898, -7.017, 9.236], [-7.797, -4.678, 9.236], [-3.898, -2.339, 9.236], [-6.509, -11.695, 9.203], [-10.407, -9.356, 9.203], [-6.509, -7.017, 9.203], [-2.61, -4.678, 9.203], [-6.509, -2.339, 9.203], [-5.187, 0.0, 9.203], [-5.187, -9.356, 9.203], [-9.085, -7.017, 9.203], [-5.187, -4.678, 9.203], [-1.288, -2.339, 9.203], [-3.898, -9.356, 7.07], [-7.797, -7.017, 7.07], [-3.898, -4.678, 7.07], [-7.797, -2.339, 7.07], [-3.898, 0.0, 7.07], [-6.509, -9.356, 6.932], [-2.61, -7.017, 6.932], [-6.509, -4.678, 6.932], [-2.61, -2.339, 6.932], [-10.407, -11.695, 6.932], [-9.085, -9.356, 6.932], [-5.187, -7.017, 6.932], [-9.085, -4.678, 6.932], [-5.187, -2.339, 6.932], [-1.288, 0.0, 6.932]]}}, {"contact_thickness": "5 planes", "contact_strains": [0.0319, 0.0001], "area_A2": 91.19, "weight": 0.5, "values": {"electron_barrier_eV": -0.661, "hole_barrier_eV": 3.655, "work_function_of_slab_underside_eV": 4.281, "vacuum_level_change_on_adding_sheet_eV": 0.002, "rigid_work_of_separation_J_per_m2": 0.537, "spacing_between_outer_planes_A": 2.937}, "largest_force_eV_per_A": 0.017, "structure_from_learned_potential": {"cell_A": [[-7.797, 0.0, 0.0], [-3.898, -11.695, 0.0], [0.0, 0.0, 31.723]], "symbols": ["Bi", "Br", "Bi", "O", "O", "Br", "Bi", "Br", "Bi", "O", "O", "Br", "Bi", "Br", "Bi", "O", "O", "Br", "Bi", "Br", "Bi", "O", "O", "Br", "Bi", "Br", "Bi", "O", "O", "Br", "Bi", "Br", "Bi", "O", "O", "Br", "W", "W", "W", "W", "W", "Si", "Si", "Si", "Si", "Si", "Si", "Si", "Si", "Si", "Si", "W", "W", "W", "W", "W", "Si", "Si", "Si", "Si", "Si", "Si", "Si", "Si", "Si", "Si", "W", "W", "W", "W", "W", "Si", "Si", "Si", "Si", "Si", "Si", "Si", "Si", "Si", "Si", "W", "W", "W", "W", "W", "Si", "Si", "Si", "Si", "Si", "Si", "Si", "Si", "Si", "Si", "W", "W", "W", "W", "W", "Si", "Si", "Si", "Si", "Si", "Si", "Si", "Si", "Si", "Si"], "positions_A": [[-19.504, -19.283, 23.104], [-17.556, -17.343, 24.693], [-17.561, -17.371, 20.568], [-19.503, -17.356, 21.795], [-17.542, -19.297, 21.827], [-19.5, -19.49, 19.036], [-19.504, -15.397, 23.069], [-17.549, -13.477, 24.704], [-17.548, -13.426, 20.604], [-19.503, -13.449, 21.836], [-17.558, -15.406, 21.782], [-19.497, -15.802, 18.687], [-15.605, -19.291, 23.106], [-13.653, -17.346, 24.692], [-13.651, -17.371, 20.568], [-15.604, -17.349, 21.798], [-13.667, -19.298, 21.826], [-15.6, -19.042, 18.706], [-15.605, -15.416, 23.067], [-13.658, -13.477, 24.708], [-13.663, -13.426, 20.604], [-15.604, -13.453, 21.832], [-13.652, -15.405, 21.78], [-15.599, -15.023, 18.781], [-15.605, -11.508, 23.132], [-13.661, -9.541, 24.723], [-13.659, -9.564, 20.64], [-15.605, -9.555, 21.869], [-13.641, -11.504, 21.865], [-15.605, -11.45, 19.163], [-11.707, -11.508, 23.136], [-9.75, -9.545, 24.723], [-9.756, -9.564, 20.639], [-11.706, -9.556, 21.866], [-9.772, -11.505, 21.865], [-11.702, -11.579, 18.729], [-7.796, -4.649, 15.996], [-3.897, -2.373, 15.985], [0.001, 0.005, 16.0], [-7.795, -9.344, 15.955], [-3.897, -7.03, 16.0], [-2.62, -4.715, 16.04], [-6.519, -2.309, 16.054], [-2.637, -0.004, 16.052], [-10.414, -9.367, 16.066], [-6.529, -6.995, 16.052], [-5.174, -4.711, 16.04], [-1.276, -2.307, 16.055], [-5.155, -0.003, 16.055], [-5.177, -9.363, 16.065], [-9.062, -6.995, 16.052], [-7.797, -2.339, 13.771], [-3.898, 0.0, 13.771], [-3.898, -9.356, 13.771], [-7.797, -7.017, 13.771], [-3.898, -4.678, 13.771], [-2.61, -2.339, 13.814], [-6.509, 0.0, 13.814], [-6.509, -9.356, 13.814], [-2.61, -7.017, 13.814], [-6.509, -4.678, 13.814], [-5.187, -2.339, 13.814], [-1.288, 0.0, 13.814], [-9.085, -9.356, 13.814], [-5.187, -7.017, 13.814], [-9.085, -4.678, 13.814], [0.0, 0.0, 11.551], [-7.797, -9.356, 11.551], [-3.898, -7.017, 11.551], [-7.797, -4.678, 11.551], [-3.898, -2.339, 11.551], [-6.509, -11.695, 11.536], [-10.407, -9.356, 11.536], [-6.509, -7.017, 11.536], [-2.61, -4.678, 11.536], [-6.509, -2.339, 11.536], [-5.187, 0.0, 11.536], [-5.187, -9.356, 11.536], [-9.085, -7.017, 11.536], [-5.187, -4.678, 11.536], [-1.288, -2.339, 11.536], [-3.898, -9.356, 9.323], [-7.797, -7.017, 9.323], [-3.898, -4.678, 9.323], [-7.797, -2.339, 9.323], [-3.898, 0.0, 9.323], [-6.509, -9.356, 9.269], [-2.61, -7.017, 9.269], [-6.509, -4.678, 9.269], [-2.61, -2.339, 9.269], [-10.407, -11.695, 9.269], [-9.085, -9.356, 9.269], [-5.187, -7.017, 9.269], [-9.085, -4.678, 9.269], [-5.187, -2.339, 9.269], [-1.288, 0.0, 9.269], [-3.898, -7.017, 7.138], [-7.797, -4.678, 7.138], [-3.898, -2.339, 7.138], [0.0, 0.0, 7.138], [-7.797, -9.356, 7.138], [-6.509, -7.017, 7.0], [-2.61, -4.678, 7.0], [-6.509, -2.339, 7.0], [-2.61, 0.0, 7.0], [-10.407, -9.356, 7.0], [-9.085, -7.017, 7.0], [-5.187, -4.678, 7.0], [-1.288, -2.339, 7.0], [-9.085, -11.695, 7.0], [-5.187, -9.356, 7.0]]}, "structure_after_dft": {"cell_A": [[-7.797, 0.0, 0.0], [-3.898, -11.695, 0.0], [0.0, 0.0, 31.723]], "symbols": ["Bi", "Br", "Bi", "O", "O", "Br", "Bi", "Br", "Bi", "O", "O", "Br", "Bi", "Br", "Bi", "O", "O", "Br", "Bi", "Br", "Bi", "O", "O", "Br", "Bi", "Br", "Bi", "O", "O", "Br", "Bi", "Br", "Bi", "O", "O", "Br", "W", "W", "W", "W", "W", "Si", "Si", "Si", "Si", "Si", "Si", "Si", "Si", "Si", "Si", "W", "W", "W", "W", "W", "Si", "Si", "Si", "Si", "Si", "Si", "Si", "Si", "Si", "Si", "W", "W", "W", "W", "W", "Si", "Si", "Si", "Si", "Si", "Si", "Si", "Si", "Si", "Si", "W", "W", "W", "W", "W", "Si", "Si", "Si", "Si", "Si", "Si", "Si", "Si", "Si", "Si", "W", "W", "W", "W", "W", "Si", "Si", "Si", "Si", "Si", "Si", "Si", "Si", "Si", "Si"], "positions_A": [[-19.513, -19.285, 23.125], [-17.566, -17.338, 24.697], [-17.571, -17.356, 20.617], [-19.513, -17.348, 21.841], [-17.55, -19.285, 21.864], [-19.513, -19.41, 19.126], [-19.513, -15.385, 23.107], [-17.562, -13.459, 24.709], [-17.554, -13.431, 20.628], [-19.513, -13.452, 21.861], [-17.566, -15.396, 21.833], [-19.509, -15.67, 18.817], [-15.614, -19.289, 23.132], [-13.664, -17.336, 24.698], [-13.657, -17.356, 20.616], [-15.614, -17.333, 21.842], [-13.678, -19.284, 21.864], [-15.611, -19.126, 18.829], [-15.614, -15.408, 23.105], [-13.67, -13.464, 24.701], [-13.674, -13.432, 20.628], [-15.615, -13.445, 21.859], [-13.663, -15.395, 21.832], [-15.612, -15.091, 18.868], [-15.615, -11.501, 23.136], [-13.668, -9.547, 24.715], [-13.668, -9.552, 20.653], [-15.614, -9.547, 21.891], [-13.65, -11.5, 21.88], [-15.617, -11.44, 19.198], [-11.716, -11.502, 23.145], [-9.765, -9.535, 24.713], [-9.764, -9.551, 20.652], [-11.717, -9.545, 21.885], [-9.783, -11.501, 21.881], [-11.713, -11.55, 18.841], [-7.798, -4.654, 15.976], [-3.899, -2.378, 15.968], [-0.001, -0.001, 15.98], [-7.797, -9.35, 15.936], [-3.899, -7.023, 15.978], [-2.638, -4.711, 16.015], [-6.535, -2.318, 16.025], [-2.658, -0.006, 16.044], [-10.426, -9.365, 16.037], [-6.55, -7.007, 16.033], [-5.161, -4.714, 16.014], [-1.264, -2.319, 16.024], [-5.141, -0.008, 16.043], [-5.169, -9.367, 16.035], [-9.046, -7.008, 16.032], [-7.797, -2.339, 13.754], [-3.898, 0.0, 13.754], [-3.898, -9.356, 13.754], [-7.797, -7.017, 13.754], [-3.898, -4.678, 13.754], [-2.61, -2.339, 13.796], [-6.509, 0.0, 13.796], [-6.509, -9.356, 13.796], [-2.61, -7.017, 13.796], [-6.509, -4.678, 13.796], [-5.187, -2.339, 13.796], [-1.288, 0.0, 13.796], [-9.085, -9.356, 13.796], [-5.187, -7.017, 13.796], [-9.085, -4.678, 13.796], [0.0, 0.0, 11.523], [-7.797, -9.356, 11.523], [-3.898, -7.017, 11.523], [-7.797, -4.678, 11.523], [-3.898, -2.339, 11.523], [-6.509, -11.695, 11.514], [-10.407, -9.356, 11.514], [-6.509, -7.017, 11.514], [-2.61, -4.678, 11.514], [-6.509, -2.339, 11.514], [-5.187, 0.0, 11.514], [-5.187, -9.356, 11.514], [-9.085, -7.017, 11.514], [-5.187, -4.678, 11.514], [-1.288, -2.339, 11.514], [-3.898, -9.356, 9.281], [-7.797, -7.017, 9.281], [-3.898, -4.678, 9.281], [-7.797, -2.339, 9.281], [-3.898, 0.0, 9.281], [-6.509, -9.356, 9.246], [-2.61, -7.017, 9.246], [-6.509, -4.678, 9.246], [-2.61, -2.339, 9.246], [-10.407, -11.695, 9.246], [-9.085, -9.356, 9.246], [-5.187, -7.017, 9.246], [-9.085, -4.678, 9.246], [-5.187, -2.339, 9.246], [-1.288, 0.0, 9.246], [-3.898, -7.017, 7.114], [-7.797, -4.678, 7.114], [-3.898, -2.339, 7.114], [0.0, 0.0, 7.114], [-7.797, -9.356, 7.114], [-6.509, -7.017, 6.979], [-2.61, -4.678, 6.979], [-6.509, -2.339, 6.979], [-2.61, 0.0, 6.979], [-10.407, -9.356, 6.979], [-9.085, -7.017, 6.979], [-5.187, -4.678, 6.979], [-1.288, -2.339, 6.979], [-9.085, -11.695, 6.979], [-5.187, -9.356, 6.979]]}}], "notes_on_the_results": {"notes": ["in the slab's own method the sheet's conduction edge lies at −0.46 eV from the Fermi level, so with 0.1 eV of smearing electrons enter that band and hold the Fermi level there; the electron barrier uses HSE06's edge with its spin–orbit shift, which lies at −0.18 eV from that one", "a negative electron barrier means that there is none, and its size is overstated, by up to 0.18 eV, since in the slab's own method, which has no spin–orbit coupling, that band begins to fill so much later", "some of the sheet's atoms lie about a bond's length from the contact's, so mixed states may lie in its gap"]}, "run_times": ["starting structure from the learned potential PET-MAD, 2 runs (96 to 111 atoms): 60 to 62 s each on 16 vCPUs (AMD EPYC).", "r²SCAN+rVV10 relaxation in our DFT code, 2 runs (96 to 111 atoms): 231 to 395 s each on 60 vCPUs (AMD EPYC).", "r²SCAN+rVV10 single point in our DFT code, 2 runs (96 to 111 atoms): 161 to 167 s each on 60 vCPUs (AMD EPYC, Intel Xeon).", "r²SCAN+rVV10 single points on the whole and its two parts in our DFT code, 2 runs (96 to 111 atoms): 126 to 166 s each on 60 vCPUs (AMD EPYC, Intel Xeon).", "HSE06 run on the free sheet of BiOBr for its spin–orbit shifts, without the coupling, started from r²SCAN, in our DFT code (6 atoms): 557 s on 16 vCPUs (Intel Xeon).", "HSE06 run on the free sheet of BiOBr for its spin–orbit shifts, with the coupling, started from r²SCAN, in our DFT code (6 atoms): 3,389 s on 16 vCPUs (Intel Xeon)."]}